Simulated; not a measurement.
{"material": "amorphous Hf₆₇Ti₂₃Nb₁₀ oxide", "family": "amorphous high-κ oxides", "design": {"base": "Hf", "second": "Ti", "second_percent": 23, "third": "Nb", "third_percent": 10, "fourth": null, "fourth_percent": 0, "nitrogen": 0}, "nominal_atomic_percent": {"Hf": 21.97, "Nb": 3.28, "O": 67.21, "Ti": 7.54}, "method": "One cell of this glass, which learned potentials quenched from the melt and DFT then relaxed. One cell's values scatter about the glass's. Springs kept the hot anions from pairing. So fast a quench leaves more disorder than a real glass has, and the composition may really crystallise or unmix. VASP then calculated the cells in r²SCAN+rVV10 at one k-point, without spin. A cell counts as relaxed if no force is over 0.15 eV/Å. A learned potential proposes how the ions follow a strain or a field, and directions in which it slides are pinned. That can leave one cell's modulus a fifth too high. The moduli are Voigt's averages, an upper bound. Neighbours are counted within 1.32 times the cation's usual distance to its three nearest anions, and their means are over the cations. The mean bond length averages each kind of bond's median. The formation energy is from the elements' crystals and molecules, whose runs had their own cutoff and k-meshes, with no correction. The electrons' responses are plain r²SCAN's. The spectrum is of independent electrons on a finer mesh, with the empty bands raised by HSE06's shift. Tauc's line is fitted where α is 30,000 to 200,000 per cm, and no gap is given where it ends well below the cells' lowest transitions. The index is at 633 nm, from ε∞ in a finite field, with that spectrum's dispersion.", "check_against_measurements": {"summary": "Against measurements on dense films and bulk glasses of oxides and oxynitrides, this method's mean error, and its root-mean-square error in a change, were: density 1% low and 5% (45 cases); Young's modulus 18% low and 21% (29 cases); index 1% high and 3% (34 cases); dielectric constant κ 3% low and 37% (76 cases); Tauc gap 13% low and 23% (31 cases, and 1 with no value). Over amorphous materials of all sorts, they were 1% high and 2% for 50 bond lengths, and 1% high and 13% for 53 coordination numbers. No formation energy or thermal conductivity was compared.", "properties": {"density": {"bar": "met", "least_change_taken_as_resolved": "12%"}, "Young's modulus": {"bar": "missed, with an error in a change of 21% (23% among films), against a bar of 11% and 64% for predicting no change", "least_change_taken_as_resolved": "26%"}, "refractive index": {"bar": "missed, with an error in a change of 4.1% among films, against a bar of 3.5% and 19% for predicting no change", "least_change_taken_as_resolved": "7%"}, "dielectric constant κ": {"bar": "missed, with an error in a change of 37% (45% among films), against a bar of 15% and 90% for predicting no change", "least_change_taken_as_resolved": "57%"}, "Tauc gap": {"bar": "missed, with an error in a change of 23%, against a bar of 9% and 39% for predicting no change", "least_change_taken_as_resolved": "26%"}, "mean bond length": {"bar": "missed, with an error in a change of 2.7% among films, against a bar of 2% and 22% for predicting no change", "least_change_taken_as_resolved": "4%"}, "mean coordination number": {"bar": "missed, with an error in a change of 13% (15% among films), against a bar of 10% and 69% for predicting no change", "least_change_taken_as_resolved": "17%"}}}, "atoms_in_the_cell": {"Hf": 21, "Nb": 4, "O": 66, "Ti": 7}, "density_g_per_cm3": 7.62, "youngs_modulus_gpa": 146.964, "mean_coordination": 6.25, "mean_bond_length_angstrom": 2.074, "formation_energy_ev_per_atom": -3.517, "bulk_modulus_gpa": 115.689, "shear_modulus_gpa": 57.039, "failures": [], "structure_from_the_learned_potential": {"cubic_cell_side_angstrom": 10.639, "positions_angstrom": {"Hf": [[2.003, 3.813, 3.464], [2.19, 2.533, 6.434], [0.354, 5.51, 6.133], [0.324, 7.84, 9.219], [7.532, 6.805, 10.056], [4.098, 5.819, 5.019], [2.683, 6.036, 1.218], [3.217, 0.805, 3.082], [5.61, 1.065, 7.722], [8.33, 0.129, 9.673], [7.844, 0.312, 5.145], [5.364, 2.75, 5.083], [9.92, 4.322, 1.49], [5.144, 9.227, 5.401], [7.741, 8.999, 1.909], [9.436, 2.985, 4.334], [3.827, 2.306, 0.252], [6.95, 1.578, 2.365], [7.168, 3.616, 10.595], [1.553, 4.777, 9.092], [4.564, 4.687, 8.678]], "Nb": [[3.635, 8.148, 8.073], [7.078, 5.759, 3.137], [7.395, 5.2, 6.924], [10.288, 10.635, 6.979]], "O": [[8.986, 4.211, 6.098], [3.953, 9.649, 3.795], [9.711, 9.417, 1.928], [9.52, 9.691, 5.508], [4.084, 1.934, 6.641], [1.439, 0.104, 2.153], [8.311, 7.717, 3.469], [5.032, 1.741, 3.378], [5.426, 5.197, 6.917], [8.187, 4.132, 8.442], [4.906, 2.695, 9.09], [6.532, 4.603, 1.92], [1.015, 5.197, 2.176], [9.414, 7.327, 10.16], [6.13, 5.192, 9.823], [0.69, 3.683, 5.171], [9.783, 9.415, 8.353], [7.539, 6.255, 5.323], [8.381, 2.849, 1.511], [7.018, 10.302, 3.382], [10.101, 0.978, 0.168], [3.599, 9.131, 9.89], [0.683, 3.161, 7.992], [8.835, 4.82, 3.299], [5.778, 2.351, 0.89], [2.619, 8.161, 1.776], [4.555, 6.746, 1.193], [9.245, 1.008, 3.508], [5.579, 9.188, 1.484], [6.021, 0.115, 9.481], [0.394, 6.033, 8.041], [3.501, 3.78, 5.044], [0.415, 3.675, 10.486], [0.969, 9.369, 10.359], [3.359, 6.36, 8.659], [5.817, 4.673, 4.38], [2.865, 4.09, 7.676], [1.383, 6.457, 10.376], [4.229, 7.59, 6.24], [7.691, 2.035, 9.411], [7.827, 6.631, 7.933], [8.557, 5.091, 0.235], [2.222, 1.614, 9.778], [7.789, 0.316, 1.033], [4.578, 9.85, 7.309], [9.793, 1.259, 8.432], [1.879, 8.486, 7.828], [5.85, 0.61, 5.609], [7.521, 8.9, 10.379], [3.219, 4.414, 10.476], [5.333, 7.296, 3.884], [2.184, 1.763, 4.452], [5.63, 7.798, 9.113], [7.097, 8.987, 5.704], [6.686, 2.818, 6.82], [0.13, 2.9, 2.768], [2.134, 5.957, 5.528], [2.914, 2.742, 2.038], [1.348, 0.628, 6.843], [7.68, 0.477, 7.442], [3.702, 0.42, 1.051], [7.383, 2.373, 4.292], [3.281, 5.503, 3.146], [10.14, 7.112, 5.563], [7.18, 7.01, 1.512], [9.393, 1.628, 6.002]], "Ti": [[5.488, 9.201, 10.213], [8.424, 2.513, 7.607], [2.349, 9.667, 0.705], [8.546, 7.853, 5.196], [10.24, 0.435, 1.997], [0.515, 2.034, 9.61], [4.484, 8.054, 2.389]]}}, "structure_relaxed_by_dft": {"cubic_cell_side_angstrom": 10.63, "positions_angstrom": {"Hf": [[2.011, 3.805, 3.465], [2.192, 2.538, 6.43], [0.362, 5.51, 6.126], [0.317, 7.822, 9.212], [7.516, 6.797, 10.038], [4.096, 5.816, 5.027], [2.667, 6.036, 1.229], [3.22, 0.804, 3.072], [5.611, 1.08, 7.722], [8.317, 0.113, 9.654], [7.839, 0.314, 5.144], [5.363, 2.742, 5.076], [9.91, 4.316, 1.493], [5.138, 9.239, 5.401], [7.739, 8.991, 1.904], [9.435, 2.975, 4.338], [3.831, 2.308, 0.254], [6.951, 1.58, 2.358], [7.169, 3.612, 10.575], [1.527, 4.764, 9.103], [4.538, 4.695, 8.675]], "Nb": [[3.616, 8.153, 8.059], [7.073, 5.753, 3.139], [7.371, 5.177, 6.912], [10.295, 10.606, 6.972]], "O": [[8.977, 4.194, 6.093], [3.958, 9.646, 3.788], [9.718, 9.403, 1.944], [9.511, 9.681, 5.503], [4.089, 1.947, 6.641], [1.445, 0.118, 2.138], [8.297, 7.714, 3.466], [5.031, 1.742, 3.367], [5.391, 5.188, 6.904], [8.204, 4.142, 8.438], [4.905, 2.698, 9.076], [6.53, 4.578, 1.933], [1.017, 5.187, 2.185], [9.397, 7.326, 10.159], [6.123, 5.182, 9.799], [0.701, 3.679, 5.178], [9.755, 9.4, 8.355], [7.536, 6.246, 5.321], [8.387, 2.837, 1.493], [7.02, 10.296, 3.379], [10.084, 0.951, 0.152], [3.583, 9.139, 9.874], [0.655, 3.154, 7.986], [8.826, 4.807, 3.3], [5.778, 2.35, 0.88], [2.613, 8.149, 1.776], [4.548, 6.742, 1.179], [9.237, 1.01, 3.504], [5.585, 9.179, 1.487], [6.032, 0.121, 9.474], [0.395, 6.032, 8.035], [3.499, 3.78, 5.046], [0.396, 3.647, 10.488], [0.964, 9.352, 10.352], [3.344, 6.373, 8.664], [5.826, 4.665, 4.395], [2.836, 4.1, 7.673], [1.366, 6.442, 10.376], [4.227, 7.596, 6.234], [7.702, 2.037, 9.389], [7.791, 6.622, 7.918], [8.551, 5.088, 0.229], [2.223, 1.615, 9.763], [7.789, 0.31, 1.03], [4.582, 9.851, 7.316], [9.789, 1.239, 8.416], [1.856, 8.496, 7.803], [5.841, 0.621, 5.606], [7.508, 8.888, 10.372], [3.205, 4.413, 10.466], [5.333, 7.277, 3.877], [2.201, 1.762, 4.45], [5.615, 7.798, 9.113], [7.087, 8.983, 5.7], [6.702, 2.838, 6.811], [0.137, 2.902, 2.778], [2.135, 5.966, 5.52], [2.922, 2.737, 2.034], [1.359, 0.632, 6.84], [7.671, 0.486, 7.426], [3.714, 0.419, 1.042], [7.38, 2.361, 4.287], [3.291, 5.493, 3.146], [10.132, 7.105, 5.541], [7.168, 7.0, 1.507], [9.398, 1.619, 6.0]], "Ti": [[5.472, 9.206, 10.207], [8.445, 2.521, 7.6], [2.341, 9.657, 0.705], [8.535, 7.841, 5.196], [10.228, 0.433, 1.995], [0.509, 2.016, 9.598], [4.488, 8.042, 2.386]]}}, "run_times": ["melt and quench on the learned potential PET-MAD-S 1.6 (with VASP's single points, to correct its pressure), 6 runs (97 to 101 atoms): 5,639 to 9,476 s each on 4 vCPUs (AMD EPYC).", "r²SCAN+rVV10 relaxation in VASP, 6 runs (97 to 101 atoms): 445 to 1,941 s each on 16 vCPUs (AMD EPYC, Intel Xeon).", "r²SCAN response to a field in VASP, 4 runs (97 to 101 atoms): 1,677 to 4,551 s each on 16 vCPUs (AMD EPYC).", "r²SCAN response to a field in VASP (again, by damped steps, as the Born charges had missed their sum rule) (101 atoms): 4,746 s on 16 vCPUs (AMD EPYC).", "r²SCAN+rVV10 force constants in VASP, 4 runs (97 to 101 atoms): 799 to 1,204 s each on 16 vCPUs (AMD EPYC, Intel Xeon).", "r²SCAN+rVV10 elastic constants in VASP, 6 runs (97 to 101 atoms): 1,022 to 4,700 s each on 16 vCPUs (AMD EPYC, Intel Xeon).", "HSE06 levels in VASP, 4 runs (97 to 101 atoms): 208 to 401 s each on 16 vCPUs (AMD EPYC, Intel Xeon).", "r²SCAN optical spectrum in VASP, 4 runs (97 to 101 atoms): 762 to 1,279 s each on 16 vCPUs (AMD EPYC)."]}